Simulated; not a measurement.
{"formula": "In3SbS6", "space_group": "P2_1/m", "property": "Seebeck coefficient against doping and temperature", "of": {"carriers": "holes"}, "method": {"name": "Boltzmann equation at a constant relaxation time, on r²SCAN's bands with spin–orbit coupling and without rVV10", "program": "The DFT code and BoltzTraP2 26.3.1", "known_error": "In our only tests with gaps over 1 eV in r²SCAN, on three oxides and TiCoSb, whose gaps reach 2.2 eV, it fell short of all 14 measured coefficients, typically by a third. Our checks add no k-points between the lines that a note describes, so a value can occasionally be off by several times what they show, above all where many bands cross near an edge, as in a supercell."}, "notes": ["Each mass is that of one parabolic band with as many holes and the same conductivity or Seebeck coefficient.", "The values without an axis are for grains of all orientations side by side. In so low a symmetry the axes are the conductivity's principal ones, which are found anew at each doping and temperature.", "While one sign of carrier conducts, the coefficient depends on how the relaxation time changes with energy, and not on its length. The second set of values has scattering in proportion to the density of states, which in doped crystals missed measurements by more, nearly always falling short, and sometimes had the wrong sign.", "The highest power factor is sought among the dopings of 10¹⁷ to 10²¹ per cm³ that give the coefficient the carriers' own sign, and leave the Fermi level within 0.5 eV of the gap.", "Doping only moves the Fermi level in the static crystal's bands, which is crude at 10²¹ per cm³. Phonon drag and polarons are left out, and whether the crystal can be so doped or so heated isn't calculated.", "The remaining notes are on the crystal's structure and ground state.", "The gap in r²SCAN+rVV10 is typically 20 to 30% too narrow, by our tests."], "caution": "The crystal's structure or ground state is in some doubt; see the notes after the results.", "structure": {"cell": {"a": 12.274, "b": 3.861, "c": 10.661, "beta": 114.55}, "sites": [["In", "2e", 0.0306, 0.25, 0.152], ["In", "2e", 0.3671, 0.25, 0.8963], ["In", "2e", 0.788, 0.25, 0.5088], ["Sb", "2e", 0.4086, 0.25, 0.3196], ["S", "2e", 0.0656, 0.25, 0.4003], ["S", "2e", 0.1086, 0.25, 0.9591], ["S", "2e", 0.4107, 0.25, 0.557], ["S", "2e", 0.5815, 0.25, 0.9187], ["S", "2e", 0.7469, 0.25, 0.2608], ["S", "2e", 0.7554, 0.25, 0.7298]], "relaxed_in": "r²SCAN+rVV10", "starting_structure": "a calculated one from the Alexandria database"}, "values": {"net_doping_per_cm3": [1e+18, 1e+19, 1e+20, 1e+21], "seebeck_coefficient_microvolt_per_K": {"300 K": [623, 424, 228, 69], "600 K": [703, 505, 308, 129], "900 K": [752, 554, 356, 168]}, "seebeck_coefficient_with_scattering_by_density_of_states_microvolt_per_K": {"300 K": [585, 386, 186, 22], "600 K": [652, 454, 257, 82], "900 K": [703, 505, 308, 126]}, "seebeck_coefficient_by_axis_microvolt_per_K": {"best conducting": {"300 K": [601, 403, 255, 86], "600 K": [726, 528, 330, 141], "900 K": [762, 564, 366, 170]}, "second": {"300 K": [650, 451, 206, 48], "600 K": [680, 481, 285, 114], "900 K": [736, 538, 341, 160]}, "third": {"300 K": [616, 417, 218, 50], "600 K": [688, 490, 293, 116], "900 K": [749, 551, 354, 175]}}, "conductivity_over_relaxation_time_1e18_per_ohm_m_s": {"300 K": [0.013, 0.13, 1.3, 10], "600 K": [0.011, 0.11, 1.1, 8.7], "900 K": [0.0088, 0.087, 0.86, 7.6]}, "conductivity_over_relaxation_time_by_axis_1e18_per_ohm_m_s": {"best conducting": {"300 K": [0.016, 0.16, 1.6, 16], "600 K": [0.015, 0.15, 1.5, 14], "900 K": [0.014, 0.14, 1.4, 12]}, "second": {"300 K": [0.015, 0.15, 1.6, 8.8], "600 K": [0.011, 0.11, 1.0, 7.5], "900 K": [0.0081, 0.081, 0.79, 6.5]}, "third": {"300 K": [0.008, 0.08, 0.8, 4.9], "600 K": [0.0058, 0.058, 0.57, 4.2], "900 K": [0.0045, 0.045, 0.44, 3.7]}}, "undoped_seebeck_coefficient_microvolt_per_K": {"900 K": -606}, "undoped_seebeck_coefficient_with_scattering_by_density_of_states_microvolt_per_K": {"900 K": -793}, "undoped_seebeck_coefficient_by_axis_microvolt_per_K": {"best conducting": {"900 K": -671}, "second": {"900 K": -347}, "third": {"900 K": -681}}, "undoped_conductivity_over_relaxation_time_1e18_per_ohm_m_s": {"900 K": 0.00015}, "undoped_conductivity_over_relaxation_time_by_axis_1e18_per_ohm_m_s": {"best conducting": {"900 K": 0.00028}, "second": {"900 K": 9.5e-05}, "third": {"900 K": 9.1e-05}}, "undoped_carriers_of_each_sign_per_cm3": {"900 K": 4200000000000000.0}, "fermi_level_below_the_valence_band_top_eV": {"300 K": [-0.13, -0.07, 0.0, 0.11], "600 K": [-0.31, -0.19, -0.07, 0.08], "900 K": [-0.52, -0.34, -0.16, 0.05]}, "conductivity_mass_in_electron_masses": {"300 K": [2.1, 2.1, 2.1, 2.8], "600 K": [2.6, 2.6, 2.7, 3.2], "900 K": [3.2, 3.2, 3.3, 3.7]}, "seebeck_mass_in_electron_masses": {"300 K": [2.7, 2.7, 2.6, 2.4], "600 K": [2.5, 2.5, 2.5, 2.5], "900 K": [2.5, 2.5, 2.5, 2.4]}, "highest_power_factor_over_relaxation_time_1e10_W_per_m_K2_s": {"300 K": 7.8, "600 K": 15, "900 K": 21}, "doping_at_that_power_factor_per_cm3": {"300 K": 2e+20, "600 K": 6e+20, "900 K": 9e+20}, "seebeck_coefficient_at_that_power_factor_microvolt_per_K": {"300 K": 163, "600 K": 170, "900 K": 174}, "gap_of_these_bands_eV": 1.83}, "ground_state": {"method": "r²SCAN+rVV10", "program": "dft", "energy_above_hull_meV_per_atom": 32, "magnetic_order": "none"}, "notes_on_the_results": {"notes": ["The bands have a gap of 1.83 eV, against a gap of 1.87 eV without spin–orbit coupling.", "Within 0.3 eV of their top, the valence bands have maxima at Γ (one valley), at a point near k = (0.5, 0.11, 0) (2 valleys, 0.12 eV lower) and at a point near k = (0, 0.17, 0) (2 valleys, 0.17 eV lower). Here k is in the reciprocal axes of the conventional cell. Valleys with a barrier of under 15 meV between them count as one. Where two bands cross, the interpolation can make the crossing look like a valley.", "The sums count the calculated bands' states within 1.2 eV of the band edges, with BoltzTraP2's limit on the Fermi function's argument (fd._FD_XMAX) set to 60. For the second set, our script finds the mean squared velocity at each energy in bins of 0.005 meV, on up to eight randomly shifted k-meshes.", "BoltzTraP2 interpolated the bands from 2,806 k-points that symmetry leaves distinct, and misses further points near the edges by about 1 meV. The crystal's lattice planes lie up to 11.2 Å apart, so each k-point near a band edge was put on a line of 16 across the zone, at right angles to those planes. As a check, the sums were repeated with lines of half as many, and with a Fourier series that is smoother from one line to the next, each time with other random shifts. That changes the given tables of Seebeck coefficients and conductivities by 1% or less, with a coefficient's size taken as at least 86 μV/K and at most 500.", "The undoped values hang on the gap, and the coefficient above all on the assumption that electrons and holes have the same relaxation time. At 900 K they hold only for a perfect crystal, since a real one's defects can outnumber so few carriers. At 300 and 600 K so few carriers cross the gap that they aren't given.", "The remaining notes are on the crystal's structure and ground state.", "The crystal's relaxation moved far from the starting structure.", "The crystal's strongest bonds, judged by their lengths, formed layers before its relaxation, and now form a three-dimensional network."]}, "run_times": {"this_property": ["r²SCAN single point (20 atoms, 18 k-points): 13 s on 4 vCPUs (AMD EPYC).", "r²SCAN single point (20 atoms, 84 k-points): 10 s on 16 vCPUs (AMD EPYC).", "r²SCAN single point with band energies, 4 runs (20 atoms, 18 k-points): from 10 s (bands at 20 k-points) to 19 s (bands at 72 k-points) on 16 vCPUs (AMD EPYC), summing to 56 s.", "r²SCAN+SOC single point with band energies, 4 runs (20 atoms, 18 k-points): from 20 s (bands at 28 k-points) to 71 s (bands at 156 k-points) on 16 vCPUs (AMD EPYC), summing to 3.1 min.", "r²SCAN+SOC single point with band energies, 12 runs (20 atoms, 18 k-points): from 2.5 min to 12 min (both of those: bands at 203 k-points) on 16 vCPUs (Intel Xeon), summing to 67 min.", "BoltzTraP2, band interpolation and Boltzmann transport, 3 runs (20 atoms, 19 bands): from 25 s (1,414 irreducible k-points) to 78 s (2,806 irreducible k-points) on 4 vCPUs (AMD EPYC), summing to 2.8 min.", "BoltzTraP2, band interpolation and search for valleys (20 atoms, 19 bands, 373 irreducible k-points): 2 s on 4 vCPUs (Intel Xeon).", "Together these used 19 vCPU-hours."]}}